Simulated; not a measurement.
{"formula": "Ag5F7", "space_group": "P-1", "property": "refractive index and optical absorption", "method": {"name": "r²SCAN by independent particles, moved to HSE06's gap, without excitons, local fields, phonons or spin–orbit coupling", "program": "dft", "known_error": "We have no test on magnets, and in our tests on 54 other crystals with direct gaps over 1.2 eV, it missed the refractive index measured below the gap by 3% on average."}, "notes": ["The onsets share the error of HSE06's gap. We have no test on such magnets, and in our tests on 44 magnetic insulators of 3d metals HSE06 missed the measured gap by 0.7 eV on average.", "The remaining notes are on the crystal's structure and ground state.", "r²SCAN can choose the wrong magnetic order, or give one to a crystal that really has none."], "caution": "Some of these results are doubtful; see the notes after them.", "structure": {"cell": {"a": 3.348, "b": 5.68, "c": 9.579, "alpha": 104.77, "beta": 92.27, "gamma": 100.23}, "sites": [["Ag", "1a", 0, 0, 0], ["Ag", "2i", 0.14, 0.2248, 0.417], ["Ag", "2i", 0.3426, 0.5983, 0.1935], ["F", "1f", 0.5, 0, 0.5], ["F", "2i", -0.0376, 0.9387, 0.2097], ["F", "2i", 0.209, 0.4997, 0.6362], ["F", "2i", 0.2943, 0.6917, 0.9497]], "relaxed_in": "r²SCAN", "starting_structure": "a calculated one from the Alexandria database"}, "values": {"refractive_index_at_long_wavelengths": 3.15, "electronic_permittivity": 11.1, "refractive_index_at_589_nm": 1.18, "refractive_index_at_589_nm_by_polarisation": {"at 34° from b": 0.8, "nearly perpendicular to the ab plane": 1.2, "at 43° from a": 1.55}, "birefringence_at_long_wavelengths": 2.637, "birefringence_at_589_nm": 0.751, "abbe_number": null, "onset_of_direct_absorption_at_1_per_μm_eV": 0.8, "onset_above_band_gap_eV": 0.02, "onset_of_direct_absorption_at_10_per_μm_eV": 0.85, "direct_absorption_at_589_nm_per_μm": 26, "efficiency_of_an_ideal_solar_cell_0.5_μm_thick_by_direct_absorption_percent": 25.1}, "ground_state": {"method": "r²SCAN", "program": "dft", "energy_above_hull_meV_per_atom": 2, "magnetic_order": "antiferromagnetic"}, "notes_on_the_results": {"notes": ["Every transition is moved up by 0.51 eV, which makes the least direct gap 0.80 eV, as in HSE06. That is also its band gap, to within 0.02 eV.", "The transition across r²SCAN's least direct gap is weak: its Kane energy 2|p|²/m is 0.18 eV, as a mean over polarisations. No transition at that point up to 3.0 eV higher has a mean Kane energy of 1 eV. But absorption is strong just above that gap, so the transition across the least direct gap doesn't describe the edge.", "Some polarisation reaches 1 per μm at 0.80 eV, and at 0.89 eV all of them do, a spread of 0.09 eV. The first polarisation lies at 46° from b and the last at 46° from a, 87° apart.", "Up to 8 eV, the mean ε₂, smoothed, has peaks of 22 at 1.0 eV, 0.65 at 3.1 eV and 1.8 at 4.8 eV.", "Light of 589 nm lies above the direct gap, so the index there is the real part of a complex one, which we haven't tested and which can change fast with the wavelength. The mean index doesn't rise from 656 nm to 486, where it is 1.13 and 0.98, so it has no Abbe number.", "The mean indices, the absorption, its onsets and the efficiency are from n and k averaged over the three principal polarisations, whose permittivities are the eigenvalues of the complex tensor. The electronic permittivity is the mean of those eigenvalues in the static limit, and so needn't be the mean index squared. At 589 nm the three polarisations have indices of 0.81, 1.18 and 1.54, and coefficients 4πk/λ of 54, 21 and 3.0 per μm. The principal polarisations aren't all linear here, so their indices differ from those of linear ones, which give the birefringence. The onsets that are given for single polarisations are for linear ones, which needn't be these. Where the polarisations differ much, a real film or powder can be far from their mean, depending on its grains' size and orientation. For the first polarisation, ε₁ is negative, and a flat face would reflect 66% of the light, so the coefficient says how fast light dies away inside the crystal, and not how much of a beam is absorbed. Strong transitions at lower photon energies push at least one polarisation's ε₁ near or below zero there. Local fields and those transitions' lifetimes would move and weaken that resonance, so the values at this wavelength are only rough.", "Sunlight (AM1.5G) offers 55.6 mA/cm² above the band gap of 0.78 eV, of which a film 500 nm thick on a mirror, with no reflection at its front, absorbs 54.6. With only the radiative loss of a perfect absorber with that gap, a film's efficiency would be 25.1%. That is as uncertain as the absorption near the edge.", "The shift exceeds the gap that it corrects, so the strength of the absorption near the edge is uncertain. Where that absorption is strong, the index is uncertain too, even at long wavelengths. In a magnet one shift for all transitions is crude, and those within an ion's own shell, which colour many such crystals, are missing.", "The remaining notes are on the crystal's structure and ground state.", "Without a U, the gap in r²SCAN of a compound with moments on an open d shell can be several times too narrow."]}, "run_times": {"this_property": ["HSE06 single point with band energies, 2 runs (24 atoms, 24 k-points, spin-polarised): 97 s (bands at 8 k-points) and 1.7 min (bands at 7 k-points) on 16 vCPUs (AMD EPYC).", "PBEsol+U single point, 2 runs (24 atoms, 12 k-points, spin-polarised): 10 to 11 s each on 4 vCPUs (AMD EPYC).", "PBEsol+U search for the lowest filling of the orbitals (24 atoms, 12 k-points, spin-polarised, light settings): 32 s on 4 vCPUs (AMD EPYC).", "HSE06 single point with band energies (24 atoms, 24 k-points, bands at 8 k-points, spin-polarised): 9.6 min on 16 vCPUs (AMD EPYC).", "r²SCAN single point with independent-particle optics, 2 runs (24 atoms, 320 k-points, spin-polarised): 1.8 min (1 k-point for the optics, 28 empty bands) and 90 min (74 empty bands) on 16 vCPUs (AMD EPYC).", "Together these used 28 vCPU-hours."]}}